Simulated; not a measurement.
{"formula": "Pb2As3O6Br", "space_group": "P2_1/m", "property": "band gap", "method": {"name": "HSE06, without phonons or spin–orbit coupling, but for the values that name the coupling", "program": "dft", "known_error": "In our tests on ten halides of Tl or Pb, HSE06 without spin–orbit coupling missed the measured gap by 0.3 eV on average, either way."}, "notes": ["HSE06's band edges were sought on its k-mesh, at points where the ground state's bands lie at or near their edges, and where its own levels pointed to a narrower gap. So a place that symmetry doesn't fix is usually taken from those bands, and is only rough.", "The change that spin–orbit coupling makes to the gap is from HSE06 made self-consistent with it.", "In our tests on five halides of Tl or Pb, HSE06's gap with the coupling was 0.4 to 1.0 eV narrower than the measured one.", "Coordinates of k are in the reciprocal axes of the conventional cell."], "values": {"band_gap_eV": 4.37, "gap_type": "indirect", "valence_top_at": "zone-boundary point k = (0.5, 0, 0)", "conduction_bottom_at": "near k = (0.33, 0, −0.5)", "least_direct_gap_eV": 4.41, "least_direct_gap_at": "near k = (0.34, 0, −0.62)", "band_gap_with_spin_orbit_eV": 4.07, "least_direct_gap_with_spin_orbit_eV": 4.12}, "structure": {"cell": {"a": 8.344, "b": 5.378, "c": 10.776, "beta": 107.48}, "sites": [["Pb", "2e", 0.0315, 0.25, 0.221], ["Pb", "2e", 0.157, 0.25, 0.6076], ["As", "2e", 0.6002, 0.25, 0.1845], ["As", "2e", 0.6037, 0.25, 0.8352], ["As", "2e", 0.7346, 0.25, 0.5831], ["O", "2e", 0.7655, 0.25, 0.7597], ["O", "2e", 0.7998, 0.25, 0.2977], ["O", "4f", 0.1185, 0.509, 0.4087], ["O", "4f", 0.4809, 0.0032, 0.7368], ["Br", "2e", 0.1919, 0.25, 0.9236]], "relaxed_in": "r²SCAN", "starting_structure": "a calculated one from the Materials Project"}, "ground_state": {"method": "r²SCAN", "program": "dft", "energy_above_hull_meV_per_atom": 0, "band_gap_eV": 3.7, "band_gap_with_spin_orbit_eV": 3.41, "magnetic_order": "none"}, "notes_on_the_results": {"notes": ["At their nearest, the two edges' k-points lie 0.29 Å⁻¹ apart."]}, "run_times": {"this_property": ["HSE06 single point with band energies, 2 runs (24 atoms, 12 k-points): 31 s (bands at 4 k-points) and 42 s (bands at 9 k-points) on 16 vCPUs (AMD EPYC).", "HSE06+SOC single point with band energies (24 atoms, 12 k-points, bands at 4 k-points): 2.9 min on 32 vCPUs (AMD EPYC).", "Together these used 1.9 vCPU-hours."]}}